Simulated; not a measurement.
{"formula": "C26H20N6", "space_group": "P-1", "property": "spin–orbit splittings at the band edges", "method": {"name": "r²SCAN with spin–orbit coupling", "program": "dft", "known_error": "In our tests on 11 semiconductors with no atom heavier than tellurium, r²SCAN's split-off energies were typically 5% under the measured ones (in Carrier and Wei, arXiv:cond-mat/0403409), while its gaps are usually too narrow, and its spin splittings have had only one test against measurement (Sakano et al., arXiv:1205.3005)."}, "notes": ["The bands, and so the gap, were made self-consistent with spin–orbit coupling, with no atom moved.", "The crystal has an inversion, which with time reversal keeps every level twofold, so no band's spins are split.", "Coordinates of k are in the reciprocal axes of the conventional cell."], "caution": "The crystal's structure or ground state is in some doubt; see the notes after the results.", "structure": {"cell": {"a": 6.637, "b": 7.791, "c": 10.432, "alpha": 106.09, "beta": 96.74, "gamma": 102.31}, "sites": [["C", "2i", 0.0092, 0.3259, 0.3449], ["C", "2i", 0.0178, 0.5299, 0.702], ["C", "2i", 0.0293, 0.0049, 0.6882], ["C", "2i", 0.0678, 0.9893, 0.5478], ["C", "2i", 0.1266, 0.5668, 0.8326], ["C", "2i", 0.1796, 0.89, 0.8623], ["C", "2i", 0.2086, 0.7498, 0.9131], ["C", "2i", 0.3769, 0.4456, 0.1252], ["C", "2i", 0.4472, 0.5864, 0.2488], ["C", "2i", 0.4474, 0.7656, 0.2509], ["C", "2i", 0.4793, 0.544, 0.3761], ["C", "2i", 0.4872, 0.3658, 0.3778], ["C", "2i", 0.4928, 0.6766, 0.5017], ["H", "2i", 0.0513, 0.6103, 0.3636], ["H", "2i", 0.0969, 0.3451, 0.4441], ["H", "2i", 0.1328, 0.9909, 0.3038], ["H", "2i", 0.1355, 0.1299, 0.7609], ["H", "2i", 0.1482, 0.456, 0.8724], ["H", "2i", 0.2187, 0.9667, 0.5276], ["H", "2i", 0.2385, 0.0356, 0.9193], ["H", "2i", 0.2961, 0.7858, 1.0152], ["H", "2i", 0.4762, 0.2576, 0.2837], ["H", "2i", 0.4871, 0.8162, 0.506], ["N", "2i", 0.071, 0.8504, 0.7355], ["N", "2i", 0.3139, 0.3241, 0.0237], ["N", "2i", 0.449, 0.9187, 0.259]], "relaxed_in": "r²SCAN+rVV10", "starting_structure": "a measured one from the Crystallography Open Database"}, "values": {"r²SCAN_gap_without_the_coupling_eV": 1.1, "r²SCAN_gap_with_the_coupling_eV": 1.1, "valence_top_at": "zone-boundary point k = (0.5, −0.5, 0)", "conduction_bottom_at": "near k = (0.4, −0.19, 0.1)", "valence_spin_splitting_meV": 0, "valence_spin_splitting_coefficient_α_eV_Å": 0, "conduction_spin_splitting_meV": 0, "conduction_spin_splitting_coefficient_α_eV_Å": 0}, "ground_state": {"method": "r²SCAN+rVV10", "program": "dft", "energy_above_hull_meV_per_atom": 281, "magnetic_order": "none"}, "notes_on_the_results": {"notes": ["Without the coupling, neither edge is a threefold level that lies clear of the other bands, so no split-off energy is given.", "The remaining notes are on the crystal's structure and ground state.", "In our tests on crystals of molecules, so narrow a gap in r²SCAN+rVV10 was typically 25 to 40% narrower than HSE06's, which may itself be too narrow."]}, "run_times": {"this_property": ["r²SCAN single point, 2 runs (52 atoms): 10 s (24 k-points) and 16 s (96 k-points) on 16 vCPUs (AMD EPYC).", "r²SCAN single point with band energies, 3 runs (52 atoms, 24 k-points): from 9 s (bands at 15 k-points) to 17 s (bands at 92 k-points) on 16 vCPUs (AMD EPYC), summing to 39 s.", "r²SCAN+SOC single point with band energies (52 atoms, 24 k-points, with a search for the band edges over many further k-points): 24 s on 16 vCPUs (AMD EPYC).", "Together these used 24 vCPU-minutes."]}}